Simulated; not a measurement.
{"reaction": "Cd(OMe)2 → CdH(OMe) + HCHO", "what": "β-Hydride elimination from OMe in dimethoxocadmium, in the gas", "ligands": {"OMe": "methoxo"}, "about": "Each species is calculated as one uncharged molecule in vacuum, in its lowest form found, whatever its form in a real solid, liquid or vapour. Molecules are chosen to fill series, and some have never been made.", "series": ["β-Hydride elimination from OMe in M(OMe)2, in the gas", "β-Hydride elimination from X in CdX2, in the gas"], "method": {"program": "The DFT code, in Gaussian basis sets, with all electrons and scalar relativity (X2C).", "structures": "Shapes, conformers and spins were searched with the learned potential OrbMol-v2. The lowest few of each spin were then relaxed in PBE0-D3(BJ), which also gave the harmonic vibrations. That used x2c-TZVPPall on C and H, and the energies' basis on other atoms.", "energies": "Single points on those structures, each with a search for lower electronic states, in x2c-TZVPPall (quadruple zeta from K on) with added diffuse functions, and with no counterpoise correction. Open shells are unrestricted, and so is a singlet where that lowers it. Each species has the spin that is lowest in ωB97M-V, which is the main method. ωB97M(2) is a double hybrid.", "CCSD(T)": "On restricted Hartree–Fock orbitals, in x2c-TZVPPall, plus MP2's change on going to x2c-QZVPPall with added diffuse functions. Hf to Hg instead have cc-pwCVTZ-PP and cc-pwCVQZ-PP, with core potentials. The valence is correlated, with any shells just under it, and the rest is frozen. It isn't extrapolated to a complete basis.", "thermal_terms": "An ideal gas at 1 bar, of rigid rotors with PBE0-D3(BJ)'s unscaled harmonic vibrations. The entropy of modes under about 100 cm⁻¹ is damped by Grimme's formula. Only one conformer counts, so entropies and free energies of floppy molecules are rough. All the methods share these terms, and the spin–orbit shift.", "charges_and_bond_orders": "Intrinsic charges and spin populations come from the DFT code's own form of intrinsic atomic orbitals, and bond orders are Wiberg–Mayer indices in similar orbitals.", "spin_orbit_coupling": "Its shift is that of self-consistent two-component PBE0, in a triple-zeta basis with spin–orbit core potentials on heavy atoms. A light degenerate radical has its first-order lowering instead, and a free F, Cl or Br atom has its hydride's shift plus that lowering (an atom's from the DFT code's built-in PBE atom)."}, "check_against_measurements": "This kind of step is unchecked, as the check had no such case. On 16 measured enthalpies of reductive elimination (of H2, CH4, SiH4 or a halogen, mostly from groups 13 and 14), ωB97M-V is off by a mean of 11 kJ/mol (3.7%), and passes the marks that were set beforehand.", "check_of_the_search": "Of 139 random reactions that were searched again, with 2.5 times the effort and other random starts, 0 of 263 species and 2 of 32 saddles came out over 4 kJ/mol lower. The largest fall in a barrier was 41 kJ/mol (13%). The reaction enthalpies moved by a mean of 0.1 kJ/mol (0.04%). That leaves out 1 whose repeat hadn't ended.", "products_less_reactants": {"enthalpy_at_298_K_kJ_per_mol": {"ωB97M-V": 62.0, "PBE0-D3(BJ)": 73.1, "r²SCAN-D4": 74.0, "ωB97M(2)": 64.8, "CCSD(T)": 63.4}, "agreement": "The 5 values agree on its sign. They span 12 kJ/mol, or 19% of ωB97M-V's.", "its_parts_kJ_per_mol": {"ωB97M-V electronic energy": 82.3, "spin–orbit shift": -0.1, "PBE0-D3(BJ) zero-point energy": -21.7, "heating to 298 K": 1.5}, "PBE0-D3(BJ)_entropy_at_298_K_J_per_mol_K": 146, "ωB97M-V_Gibbs_energy_at_1_bar_kJ_per_mol": {"298 K": 18, "500 K": -13, "700 K": -45}, "D3(BJ)_dispersion's_part_of_PBE0's_value_kJ_per_mol": 4.6}, "barrier": {"path": "One step, in the reactant's spin, in which a hydrogen moves from the ligand's β carbon to the centre, through a four-membered ring. No other mechanism was searched, and one may be faster.", "search": "It's the lowest found in 24 tries with the learned potential OrbMol-v2, refined in PBE0-D3(BJ). It was followed downhill to both sides in PBE0-D3(BJ) too.", "check_against_measurements": "This reaction counts as unchecked, as the check had too few cases like it. A check on 9 measured activation energies (of β-hydride elimination from alkyls of B, Al and Ga, and of the decay of SiH4, Si2H6 and GeH4) missed its marks, as only 5 gave a saddle in PBE0. With ωB97M-V added for such saddles, 9 of the same cases give one, and ωB97M-V is off by a mean of 10 kJ/mol (6.3%), and most on Si2H6, whose saddle lies under its products. Its changes between like molecules are 83% off, and too few are clear for a verdict.", "from_the_separate_reactants_to_the_saddle_without_tunnelling": {"enthalpy_at_298_K_kJ_per_mol": {"ωB97M-V": 144.3, "PBE0-D3(BJ)": 142.7, "r²SCAN-D4": 136.6, "ωB97M(2)": 148.9, "CCSD(T)": 149.2}, "agreement": "The 5 values agree on its sign. They span 13 kJ/mol, or 9% of ωB97M-V's.", "its_parts_kJ_per_mol": {"ωB97M-V electronic energy": 161.6, "spin–orbit shift": 0.0, "PBE0-D3(BJ) zero-point energy": -16.3, "heating to 298 K": -1.1}, "PBE0-D3(BJ)_entropy_at_298_K_J_per_mol_K": -9, "ωB97M-V_Gibbs_energy_at_1_bar_kJ_per_mol": {"298 K": 147, "500 K": 148, "700 K": 150}, "D3(BJ)_dispersion's_part_of_PBE0's_value_kJ_per_mol": -1.1}, "saddle_in_PBE0-D3(BJ)": {"imaginary_wavenumber_cm⁻¹": 651, "breaking": [{"bond": "C–H", "length_Å": 1.506, "order": 0.51}, {"bond": "Cd–O", "length_Å": 2.281, "order": 0.1}], "forming": [{"bond": "Cd–H", "length_Å": 1.81, "order": 0.21}], "moving_hydrogen's_intrinsic_charge_e": -0.27, "centre's_intrinsic_charge_e": 1.44, "atoms_Å": "Cd 0.000 0.000 0.000; C -2.059 -0.708 1.963; O -0.704 -0.861 1.630; H -2.739 -1.117 1.204; H -2.345 0.337 2.137; H -2.239 -1.257 2.894; C 0.175 1.293 -2.070; O -1.009 1.299 -1.580; H 1.181 0.503 -1.277; H 0.796 2.202 -2.008; H 0.386 0.706 -2.979"}}, "rates": {"method": "Transition-state theory for this one path, with no tunnelling or recrossing. It's capped where the step or its reverse would outrun the collisions of hard spheres 5 Å across. It's the forward rate alone, in the high-pressure limit, so a small molecule at a reactor's pressure can be far slower, and a surface far faster. The rates aren't checked against measurements, and an error of 10 kJ/mol changes one 8-fold at 300 °C. The methods share their entropies, whose error can be tenfold too, and isn't in the spread.", "200 °C": {"log10_of_the_rate_per_s": {"ωB97M-V": -3.4, "PBE0-D3(BJ)": -3.2, "r²SCAN-D4": -2.5, "ωB97M(2)": -3.9, "CCSD(T)": -3.9}, "spread_across_methods_in_powers_of_ten": 1.4, "in_ωB97M-V": {"set_by": "the saddle", "ΔH_kJ_per_mol": 144, "log10_of_the_prefactor_of_exp(−ΔH/RT)_per_s": 12.5}}, "300 °C": {"log10_of_the_rate_per_s": {"ωB97M-V": -0.5, "PBE0-D3(BJ)": -0.4, "r²SCAN-D4": 0.2, "ωB97M(2)": -0.9, "CCSD(T)": -0.9}, "spread_across_methods_in_powers_of_ten": 1.1, "in_ωB97M-V": {"set_by": "the saddle", "ΔH_kJ_per_mol": 144, "log10_of_the_prefactor_of_exp(−ΔH/RT)_per_s": 12.6}}, "400 °C": {"log10_of_the_rate_per_s": {"ωB97M-V": 1.5, "PBE0-D3(BJ)": 1.7, "r²SCAN-D4": 2.1, "ωB97M(2)": 1.2, "CCSD(T)": 1.2}, "spread_across_methods_in_powers_of_ten": 1.0, "in_ωB97M-V": {"set_by": "the saddle", "ΔH_kJ_per_mol": 144, "log10_of_the_prefactor_of_exp(−ΔH/RT)_per_s": 12.7}}}, "species": [{"species": "Cd(OMe)2", "name": "dimethoxocadmium", "formula": "C2H6CdO2", "spin": "singlet", "starts_relaxed": {"by the learned potential": 32, "by DFT, until clearly higher": 1}, "in_PBE0-D3(BJ)": {"bonds_to_the_centre": [{"ligand": "OMe", "count": 2, "distances_Å": {"Cd–O": 1.958}, "bond_order": 0.48, "relaxed_force_constant_N_per_m": 291, "ligand's_intrinsic_charge_e": -0.68}], "angles_degrees": {"O–Cd–O": [175]}, "centre's_charge_e": {"intrinsic": 1.36, "Bader": 1.18}, "dipole_moment_D": 1.08, "highest_filled_level_eV": -7.21, "orbital_gap_eV": 5.75, "zero_point_energy_kJ_per_mol": 215.0, "entropy_at_298_K_J_per_mol_K": 376, "strongest_harmonic_infrared_bands_[cm⁻¹,km/mol]": [[584, 83], [1116, 434], [2970, 256], [3018, 125], [3054, 81]], "atoms_Å": "Cd 0.000 0.000 0.000; C -1.217 -2.081 1.708; O -0.651 -0.800 1.665; H -0.531 -2.870 1.371; H -2.138 -2.165 1.116; H -1.480 -2.303 2.749; C 1.886 1.204 -1.931; O 0.544 0.933 -1.634; H 2.506 0.300 -2.001; H 2.360 1.877 -1.204; H 1.926 1.699 -2.907"}}, {"species": "CdH(OMe)", "name": "hydrido(methoxo)cadmium", "formula": "CH4CdO", "spin": "singlet", "starts_relaxed": {"by the learned potential": 32, "by DFT, until clearly higher": 3}, "in_PBE0-D3(BJ)": {"bonds_to_the_centre": [{"ligand": "H", "count": 1, "distances_Å": {"Cd–H": 1.642}, "bond_order": 0.68, "relaxed_force_constant_N_per_m": 213, "ligand's_intrinsic_charge_e": -0.42}, {"ligand": "OMe", "count": 1, "distances_Å": {"Cd–O": 1.966}, "bond_order": 0.37, "relaxed_force_constant_N_per_m": 285, "ligand's_intrinsic_charge_e": -0.74}], "angles_degrees": {"H–Cd–O": [176]}, "centre's_charge_e": {"intrinsic": 1.16, "Bader": 0.88}, "dipole_moment_D": 1.43, "highest_filled_level_eV": -7.0, "orbital_gap_eV": 6.24, "zero_point_energy_kJ_per_mol": 123.2, "entropy_at_298_K_J_per_mol_K": 304, "strongest_harmonic_infrared_bands_[cm⁻¹,km/mol]": [[461, 66], [1133, 224], [1907, 121], [2963, 138], [3006, 72]], "atoms_Å": "Cd 0.000 0.000 0.000; H 1.139 -1.063 -0.516; C -1.603 1.848 1.739; O -1.422 1.270 0.480; H -1.793 1.109 2.530; H -0.747 2.459 2.060; H -2.475 2.511 1.702"}}, {"species": "HCHO", "name": "formaldehyde", "formula": "CH2O", "smiles": "C=O", "spin": "singlet"}], "run_times": ["search over shapes, conformers and spins, with the learned potential OrbMol-v2, 3 runs (4 to 11 atoms): 12 to 43 s each on 4 vCPUs (AMD EPYC, Intel Xeon).", "PBE0-D3(BJ) relaxations and vibrations, in the DFT code, 3 runs (4 to 11 atoms): 8 to 147 s each on 4 vCPUs (AMD EPYC).", "single points in four functionals, with PBE0's charges and bond orders, in the DFT code, 4 runs (4 to 11 atoms): 11 to 132 s each on 4 vCPUs (AMD EPYC).", "PBE0 single points without and with spin–orbit coupling, in the DFT code, 4 runs (4 to 11 atoms): 3 to 13 s each on 4 vCPUs (AMD EPYC).", "CCSD(T) in a triple-zeta basis, and MP2 in a quadruple-zeta one, in the DFT code, 2 runs (11 atoms): 68 to 71 s each on 16 vCPUs (AMD EPYC).", "CCSD(T) in a triple-zeta basis, and MP2 in a quadruple-zeta one, in the DFT code (7 atoms): 21 s on 8 vCPUs (AMD EPYC).", "CCSD(T) in a triple-zeta basis, and MP2 in a quadruple-zeta one, in the DFT code (4 atoms): 4 s on 4 vCPUs (AMD EPYC).", "search for the saddle point, with the learned potential OrbMol-v2 (11 atoms): 128 s on 4 vCPUs (AMD EPYC).", "PBE0-D3(BJ) saddle search and vibrations, in the DFT code (11 atoms): 442 s on 4 vCPUs (AMD EPYC)."]}